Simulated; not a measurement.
{"formula": "MoGaAl4", "space_group": "Cmc2_1", "property": "optical response and colour of a metal", "method": {"name": "r²SCAN", "program": "dft", "known_error": "In our tests on 21 metals, its reflectance near 633 nm missed the measured one by 4 percentage points in the median, but by 19 to 28 in copper, TiN and AuAl₂, and in an earlier test by 38 in VN."}, "notes": ["The spectrum is that of independent particles, without local fields or spin–orbit coupling. The free electrons' damping isn't calculated, but taken as 0.1 eV. The transitions between bands are smeared by 0.1 eV, and their lifetimes, which would smooth peaks and dips, are left out.", "A reflectance is a flat surface's at normal incidence, and the colour is that of its mirror reflection in daylight. They and ε are means over polarisations. The film is free-standing and has that mean ε, and the sunlight is AM1.5G. The sphere is far smaller than the wavelength, and a value for a range is a mean over photon energy. The dip is the lowest clear local minimum from 390 to 750 nm, and its place is only rough.", "The lowest plasmon is taken as the first energy at which ε₁ rises through zero with an ε₂ under 2, or under 5 if that zero is sharp. The strongest peak of energy loss can lie far higher. Over 8 eV ε₁ often grazes zero, so the plasmon can be many eV wide, and another zero could have counted. Its energy hasn't been tested against measurement."], "structure": {"cell": {"a": 3.621, "b": 12.563, "c": 8.072}, "sites": [["Mo", "4a", 0, 0.156, 0], ["Ga", "4a", 0, 0.3341, 0.2478], ["Al", "4a", 0, 0.0038, 0.2587], ["Al", "4a", 0, 0.1839, 0.5028], ["Al", "4a", 0, 0.3313, 0.7551], ["Al", "4a", 0, 0.496, 0.0057]], "relaxed_in": "r²SCAN", "starting_structure": "a calculated one from the Alexandria database"}, "values": {"unscreened_plasma_energy_of_free_electrons_eV": 3.67, "least_unscreened_plasma_energy_over_polarisations_eV": 3.34, "polarisation_of_plasmon_and_onset": "along a", "lowest_plasmon_eV": 17.19, "interband_onset_eV": null, "reflectance_percent": {"450 nm": 59, "550 nm": 54, "633 nm": 55, "650 nm": 56}, "permittivity_at_633_nm": {"ε1": 7.8, "ε2": 27}, "dip_in_reflectance": {"wavelength_nm": 580, "reflectance_percent": 52}, "interband_ε2": {"0.5 eV": 48, "0.75 eV": 35, "1 eV": 30, "1.25 eV": 30, "1.5 eV": 34, "2 eV": 26, "3 eV": 28, "5 eV": 13}, "colour_CIELAB": {"L*": 79, "a*": 1, "b*": -4, "C*": 5}, "sunlight_absorbed_by_an_opaque_piece_percent": 42, "daylight_through_a_10_nm_film_percent": 16, "width_of_hyperbolic_range_eV": 0.0, "absorption_of_a_small_sphere_in_water_um2_per_um3": {"400 to 700 nm": 7.9, "700 to 1350 nm": 3.5}, "mean_interband_ε2_from_800_to_2500_nm": 33}, "ground_state": {"method": "r²SCAN", "program": "dft", "energy_above_hull_meV_per_atom": 104, "magnetic_order": "none"}, "notes_on_the_results": {"notes": ["The free electrons' plasma energy is 3.67 eV (4.2 along a, 3.5 along b and 3.3 along c). The plasmon is given for light polarised along a, where the crystal conducts best. That polarisation's ε₁ first rises through zero at 0.70 eV, but with an ε₂ of 34 that is too damped to count as a plasmon. The lowest zero that is sharp, or has little loss, is the plasmon at 17.19 eV.", "Up to 8 eV, the mean ε₂ of the transitions between bands has a local peak of 34 at 2.6 eV. For light polarised along a, the ε₂ of the transitions between bands is already over 1 at 0.3 eV, the lowest energy that is looked at, so no onset is given. A clear window, in which it stays under 1 just above the plasmon, is looked for only where the plasmon lies under 5 eV.", "At 633 nm, depending on the polarisation, it reflects 54% along a, 53% along b and 58% along c, a contrast of 5 points.", "The absorption of a small sphere of it in water has no strong, clear peak between 0.5 and 5 eV, but rises to 32 μm² per μm³ by 5 eV. The sphere's plasmon needs ε₁ near −3.5 and a small ε₂.", "From 2.68 eV to 3.39 eV, ε₁ is negative for one polarisation and positive for another, and that is the widest of several such stretches. But to count as hyperbolic it has to be larger in size than ε₂ in both, and no such range is 0.05 eV wide. Within that stretch it comes nearest at 3.00 eV, where ε is 1.7 + 30i along a, 5.5 + 28i along b and −2.9 + 26i along c."]}, "run_times": {"this_property": ["r²SCAN single point with independent-particle optics (12 atoms, 400 k-points, 106 bands, k·p interpolation between the k-points): 2.1 min on 4 vCPUs (Intel Xeon)."]}}